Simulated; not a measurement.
{"series": "A free film of HfO2, 6 layers of cations thick, with 4 in each, at its crystal's own lattice, doped with 1 × (1 La for Hf and 1 F for O) in the cell", "what_changes": "the phase and its face", "about": "These values are gathered from the members' own records, and the series may have further members that aren't given here. A pair of members is compared in the methods that have both. The methods disagree on it if two put it in opposite orders, each by more than any stated margin, and it's otherwise too close to tell if one is within that margin. Signs are counted likewise. A percentage is null where the mean size is within the margin. Agreement between methods doesn't show that they're right.", "quantities": [{"quantity": "the segregation energy from the middle to the top layer, in eV for each atom of the first-named dopant", "methods_and_checks": ["Single points, in VASP unless another code is named, on r²SCAN+rVV10 structures that the learned potential PET-MAD searched, at 0 K with static nuclei. One-shot HSE06 is HSE06's energy and levels on r²SCAN+rVV10's orbitals, without self-consistency. Each member is in the lowest form that was found to keep its phase and its dopants' depth, and their sites in those needn't be alike. r²SCAN+rVV10's segregation energies, against 4 estimated from annealed surfaces (Y in ZrO2 and Al2O3, Ca in MgO and Mg in Al2O3): 143% off on average (our mark is 50%), and 3 are too large in size; 4 of 4 have the right sign. This missed our marks. Their trends across dopants, and the solution energies, are unchecked. A search with twice the effort, from another seed, found a lower form, by over 0.05 eV a cell, in 3 of 35 of the dopants' depths that keep their phase. The largest gain was 1.05 eV a cell, or 70% of their mean solution energy."], "members": [{"member": "monoclinic (P2₁/c), (-111)", "r²SCAN+rVV10": -2.795, "r²SCAN": -2.786, "PBEsol": -2.548, "LDA": -2.567, "one-shot HSE06": -2.792}, {"member": "monoclinic (P2₁/c), (001)", "note": "Its record lists doubts.", "r²SCAN+rVV10": -3.178, "r²SCAN": -3.105, "PBEsol": -2.904, "LDA": -2.994, "one-shot HSE06": -3.033}, {"member": "polar orthorhombic (Pca2₁), (001), with 2 × (OH⁻ added on the polarisation's positive face and H⁺ added on its negative one)", "note": "Its record lists doubts. With the dopants in the middle, the bonds of a face's layer change by 0.59 Å, though the film passes our mark, so the values that count from it include that rearrangement. Its top is the polarisation's negative face.", "r²SCAN+rVV10": -2.103, "r²SCAN": -2.003, "PBEsol": -1.744, "LDA": -1.78, "one-shot HSE06": -1.963}, {"member": "polar orthorhombic (Pca2₁), (100)", "note": "Its record lists doubts.", "r²SCAN+rVV10": -2.627, "r²SCAN": -2.526, "PBEsol": -2.348, "LDA": -2.414, "one-shot HSE06": -2.436}, {"member": "tetragonal (P4₂/nmc), (101)", "note": "Its record lists doubts. With the dopants in the middle, the bonds of a face's layer change by 0.37 Å, though the film passes our mark, so the values that count from it include that rearrangement.", "r²SCAN+rVV10": -2.307, "r²SCAN": -2.215, "PBEsol": -2.113, "LDA": -2.243, "one-shot HSE06": -2.186}], "agreement": {"margin": 0.03, "all methods": {"on_each_member's_sign": {"agree": 5, "disagree": 0}, "on_each_pair's_order": {"agree": 10, "disagree": 0}}, "r²SCAN against r²SCAN+rVV10": {"on_each_member's_sign": {"agree": 5, "disagree": 0}, "on_each_pair's_order": {"agree": 10, "disagree": 0}, "mean_difference": 0.075, "mean_absolute_difference_as_percent_of_the_mean_size": 2.9, "mean_absolute_difference_in_changes_between_members_as_percent_of_their_mean_size": 8.0}, "PBEsol against r²SCAN+rVV10": {"on_each_member's_sign": {"agree": 5, "disagree": 0}, "on_each_pair's_order": {"agree": 10, "disagree": 0}, "mean_difference": 0.271, "mean_absolute_difference_as_percent_of_the_mean_size": 10.4, "mean_absolute_difference_in_changes_between_members_as_percent_of_their_mean_size": 13.7}, "LDA against r²SCAN+rVV10": {"on_each_member's_sign": {"agree": 5, "disagree": 0}, "on_each_pair's_order": {"agree": 10, "disagree": 0}, "mean_difference": 0.202, "mean_absolute_difference_as_percent_of_the_mean_size": 7.8, "mean_absolute_difference_in_changes_between_members_as_percent_of_their_mean_size": 21.3}, "one-shot HSE06 against r²SCAN+rVV10": {"on_each_member's_sign": {"agree": 5, "disagree": 0}, "on_each_pair's_order": {"agree": 10, "disagree": 0}, "mean_difference": 0.12, "mean_absolute_difference_as_percent_of_the_mean_size": 4.6, "mean_absolute_difference_in_changes_between_members_as_percent_of_their_mean_size": 15.2}}}, {"quantity": "the segregation energy from the middle to the second layer, in eV for each atom of the first-named dopant", "methods_and_checks": ["Single points, in VASP unless another code is named, on r²SCAN+rVV10 structures that the learned potential PET-MAD searched, at 0 K with static nuclei. One-shot HSE06 is HSE06's energy and levels on r²SCAN+rVV10's orbitals, without self-consistency. Each member is in the lowest form that was found to keep its phase and its dopants' depth, and their sites in those needn't be alike. r²SCAN+rVV10's segregation energies, against 4 estimated from annealed surfaces (Y in ZrO2 and Al2O3, Ca in MgO and Mg in Al2O3): 143% off on average (our mark is 50%), and 3 are too large in size; 4 of 4 have the right sign. This missed our marks. Their trends across dopants, and the solution energies, are unchecked. A search with twice the effort, from another seed, found a lower form, by over 0.05 eV a cell, in 3 of 35 of the dopants' depths that keep their phase. The largest gain was 1.05 eV a cell, or 70% of their mean solution energy."], "members": [{"member": "monoclinic (P2₁/c), (-111)", "r²SCAN+rVV10": -0.105, "r²SCAN": -0.156, "PBEsol": -0.11, "LDA": -0.067, "one-shot HSE06": -0.211}, {"member": "monoclinic (P2₁/c), (001)", "note": "Its record lists doubts.", "r²SCAN+rVV10": -1.038, "r²SCAN": -1.005, "PBEsol": -1.044, "LDA": -1.113, "one-shot HSE06": -1.025}, {"member": "polar orthorhombic (Pca2₁), (100)", "note": "Its record lists doubts.", "r²SCAN+rVV10": -0.508, "r²SCAN": -0.444, "PBEsol": -0.613, "LDA": -0.758, "one-shot HSE06": -0.477}, {"member": "tetragonal (P4₂/nmc), (101)", "note": "Its record lists doubts. With the dopants in the middle, the bonds of a face's layer change by 0.37 Å, though the film passes our mark, so the values that count from it include that rearrangement.", "r²SCAN+rVV10": -0.543, "r²SCAN": -0.53, "PBEsol": -0.51, "LDA": -0.592, "one-shot HSE06": -0.558}], "agreement": {"margin": 0.03, "all methods": {"on_each_member's_sign": {"agree": 4, "disagree": 0}, "on_each_pair's_order": {"agree": 5, "disagree": 1}}, "r²SCAN against r²SCAN+rVV10": {"on_each_member's_sign": {"agree": 4, "disagree": 0}, "on_each_pair's_order": {"agree": 6, "disagree": 0}, "mean_difference": 0.0148, "mean_absolute_difference_as_percent_of_the_mean_size": 7.3, "mean_absolute_difference_in_changes_between_members_as_percent_of_their_mean_size": 12.9}, "PBEsol against r²SCAN+rVV10": {"on_each_member's_sign": {"agree": 4, "disagree": 0}, "on_each_pair's_order": {"agree": 5, "disagree": 1}, "mean_difference": -0.0207, "mean_absolute_difference_as_percent_of_the_mean_size": 6.8, "mean_absolute_difference_in_changes_between_members_as_percent_of_their_mean_size": 14.6}, "LDA against r²SCAN+rVV10": {"on_each_member's_sign": {"agree": 4, "disagree": 0}, "on_each_pair's_order": {"agree": 5, "disagree": 1}, "mean_difference": -0.084, "mean_absolute_difference_as_percent_of_the_mean_size": 18.8, "mean_absolute_difference_in_changes_between_members_as_percent_of_their_mean_size": 31.4}, "one-shot HSE06 against r²SCAN+rVV10": {"on_each_member's_sign": {"agree": 4, "disagree": 0}, "on_each_pair's_order": {"agree": 6, "disagree": 0}, "mean_difference": -0.0192, "mean_absolute_difference_as_percent_of_the_mean_size": 7.5, "mean_absolute_difference_in_changes_between_members_as_percent_of_their_mean_size": 15.5}}}, {"quantity": "the segregation energy from the second to the top layer, in eV for each atom of the first-named dopant", "methods_and_checks": ["Single points, in VASP unless another code is named, on r²SCAN+rVV10 structures that the learned potential PET-MAD searched, at 0 K with static nuclei. One-shot HSE06 is HSE06's energy and levels on r²SCAN+rVV10's orbitals, without self-consistency. Each member is in the lowest form that was found to keep its phase and its dopants' depth, and their sites in those needn't be alike. r²SCAN+rVV10's segregation energies, against 4 estimated from annealed surfaces (Y in ZrO2 and Al2O3, Ca in MgO and Mg in Al2O3): 143% off on average (our mark is 50%), and 3 are too large in size; 4 of 4 have the right sign. This missed our marks. Their trends across dopants, and the solution energies, are unchecked. A search with twice the effort, from another seed, found a lower form, by over 0.05 eV a cell, in 3 of 35 of the dopants' depths that keep their phase. The largest gain was 1.05 eV a cell, or 70% of their mean solution energy."], "members": [{"member": "monoclinic (P2₁/c), (-111)", "r²SCAN+rVV10": -2.69, "r²SCAN": -2.63, "PBEsol": -2.438, "LDA": -2.5, "one-shot HSE06": -2.581}, {"member": "monoclinic (P2₁/c), (001)", "note": "Its record lists doubts.", "r²SCAN+rVV10": -2.141, "r²SCAN": -2.1, "PBEsol": -1.861, "LDA": -1.881, "one-shot HSE06": -2.008}, {"member": "polar orthorhombic (Pca2₁), (100)", "note": "Its record lists doubts.", "r²SCAN+rVV10": -2.12, "r²SCAN": -2.082, "PBEsol": -1.735, "LDA": -1.656, "one-shot HSE06": -1.959}, {"member": "tetragonal (P4₂/nmc), (101)", "note": "Its record lists doubts. With the dopants in the middle, the bonds of a face's layer change by 0.37 Å, though the film passes our mark, so the values that count from it include that rearrangement.", "r²SCAN+rVV10": -1.764, "r²SCAN": -1.684, "PBEsol": -1.603, "LDA": -1.651, "one-shot HSE06": -1.628}], "agreement": {"margin": 0.03, "all methods": {"on_each_member's_sign": {"agree": 4, "disagree": 0}, "on_each_pair's_order": {"agree": 4, "disagree": 0, "too_close_to_tell": 2}}, "r²SCAN against r²SCAN+rVV10": {"on_each_member's_sign": {"agree": 4, "disagree": 0}, "on_each_pair's_order": {"agree": 5, "disagree": 0, "too_close_to_tell": 1}, "mean_difference": 0.0548, "mean_absolute_difference_as_percent_of_the_mean_size": 2.5, "mean_absolute_difference_in_changes_between_members_as_percent_of_their_mean_size": 5.2}, "PBEsol against r²SCAN+rVV10": {"on_each_member's_sign": {"agree": 4, "disagree": 0}, "on_each_pair's_order": {"agree": 5, "disagree": 0, "too_close_to_tell": 1}, "mean_difference": 0.269, "mean_absolute_difference_as_percent_of_the_mean_size": 12.4, "mean_absolute_difference_in_changes_between_members_as_percent_of_their_mean_size": 25.0}, "LDA against r²SCAN+rVV10": {"on_each_member's_sign": {"agree": 4, "disagree": 0}, "on_each_pair's_order": {"agree": 4, "disagree": 0, "too_close_to_tell": 2}, "mean_difference": 0.257, "mean_absolute_difference_as_percent_of_the_mean_size": 11.8, "mean_absolute_difference_in_changes_between_members_as_percent_of_their_mean_size": 40.1}, "one-shot HSE06 against r²SCAN+rVV10": {"on_each_member's_sign": {"agree": 4, "disagree": 0}, "on_each_pair's_order": {"agree": 5, "disagree": 0, "too_close_to_tell": 1}, "mean_difference": 0.135, "mean_absolute_difference_as_percent_of_the_mean_size": 6.2, "mean_absolute_difference_in_changes_between_members_as_percent_of_their_mean_size": 5.7}}}, {"quantity": "the solution energy in the middle, against the dopants' and the host's own compounds and free HF and H2O at 0 K, in eV for each atom of the first-named dopant", "methods_and_checks": ["Single points, in VASP unless another code is named, on r²SCAN+rVV10 structures that the learned potential PET-MAD searched, at 0 K with static nuclei. One-shot HSE06 is HSE06's energy and levels on r²SCAN+rVV10's orbitals, without self-consistency. Each member is in the lowest form that was found to keep its phase and its dopants' depth, and their sites in those needn't be alike. r²SCAN+rVV10's segregation energies, against 4 estimated from annealed surfaces (Y in ZrO2 and Al2O3, Ca in MgO and Mg in Al2O3): 143% off on average (our mark is 50%), and 3 are too large in size; 4 of 4 have the right sign. This missed our marks. Their trends across dopants, and the solution energies, are unchecked. A search with twice the effort, from another seed, found a lower form, by over 0.05 eV a cell, in 3 of 35 of the dopants' depths that keep their phase. The largest gain was 1.05 eV a cell, or 70% of their mean solution energy."], "members": [{"member": "monoclinic (P2₁/c), (-111)", "r²SCAN+rVV10": 0.288, "r²SCAN": 0.341, "PBEsol": 0.289, "LDA": 0.038, "one-shot HSE06": 0.402}, {"member": "monoclinic (P2₁/c), (001)", "note": "Its record lists doubts.", "r²SCAN+rVV10": 0.162, "r²SCAN": 0.178, "PBEsol": 0.196, "LDA": -0.009, "one-shot HSE06": 0.19}, {"member": "polar orthorhombic (Pca2₁), (001), with 2 × (OH⁻ added on the polarisation's positive face and H⁺ added on its negative one)", "note": "Its record lists doubts. With the dopants in the middle, the bonds of a face's layer change by 0.59 Å, though the film passes our mark, so the values that count from it include that rearrangement. Its top is the polarisation's negative face.", "r²SCAN+rVV10": -0.883, "r²SCAN": -0.886, "PBEsol": -0.906, "LDA": -1.188, "one-shot HSE06": -0.809}, {"member": "polar orthorhombic (Pca2₁), (100)", "note": "Its record lists doubts.", "r²SCAN+rVV10": -0.102, "r²SCAN": -0.115, "PBEsol": -0.084, "LDA": -0.308, "one-shot HSE06": -0.112}, {"member": "tetragonal (P4₂/nmc), (101)", "note": "Its record lists doubts. With the dopants in the middle, the bonds of a face's layer change by 0.37 Å, though the film passes our mark, so the values that count from it include that rearrangement.", "r²SCAN+rVV10": -0.645, "r²SCAN": -0.697, "PBEsol": -0.637, "LDA": -0.788, "one-shot HSE06": -0.679}], "agreement": {"margin": 0.03, "all methods": {"on_each_member's_sign": {"agree": 4, "disagree": 0, "too_close_to_tell": 1}, "on_each_pair's_order": {"agree": 10, "disagree": 0}}, "r²SCAN against r²SCAN+rVV10": {"on_each_member's_sign": {"agree": 5, "disagree": 0}, "on_each_pair's_order": {"agree": 10, "disagree": 0}, "mean_difference": 0.0002, "mean_absolute_difference_as_percent_of_the_mean_size": 6.6, "mean_absolute_difference_in_changes_between_members_as_percent_of_their_mean_size": 7.6}, "PBEsol against r²SCAN+rVV10": {"on_each_member's_sign": {"agree": 5, "disagree": 0}, "on_each_pair's_order": {"agree": 10, "disagree": 0}, "mean_difference": 0.0076, "mean_absolute_difference_as_percent_of_the_mean_size": 4.0, "mean_absolute_difference_in_changes_between_members_as_percent_of_their_mean_size": 4.2}, "LDA against r²SCAN+rVV10": {"on_each_member's_sign": {"agree": 4, "disagree": 0, "too_close_to_tell": 1}, "on_each_pair's_order": {"agree": 10, "disagree": 0}, "mean_difference": -0.215, "mean_absolute_difference_as_percent_of_the_mean_size": 51.7, "mean_absolute_difference_in_changes_between_members_as_percent_of_their_mean_size": 12.8}, "one-shot HSE06 against r²SCAN+rVV10": {"on_each_member's_sign": {"agree": 5, "disagree": 0}, "on_each_pair's_order": {"agree": 10, "disagree": 0}, "mean_difference": 0.0344, "mean_absolute_difference_as_percent_of_the_mean_size": 12.5, "mean_absolute_difference_in_changes_between_members_as_percent_of_their_mean_size": 12.1}}}, {"quantity": "the solution energy in the top layer, against the dopants' and the host's own compounds and free HF and H2O at 0 K, in eV for each atom of the first-named dopant", "methods_and_checks": ["Single points, in VASP unless another code is named, on r²SCAN+rVV10 structures that the learned potential PET-MAD searched, at 0 K with static nuclei. One-shot HSE06 is HSE06's energy and levels on r²SCAN+rVV10's orbitals, without self-consistency. Each member is in the lowest form that was found to keep its phase and its dopants' depth, and their sites in those needn't be alike. r²SCAN+rVV10's segregation energies, against 4 estimated from annealed surfaces (Y in ZrO2 and Al2O3, Ca in MgO and Mg in Al2O3): 143% off on average (our mark is 50%), and 3 are too large in size; 4 of 4 have the right sign. This missed our marks. Their trends across dopants, and the solution energies, are unchecked. A search with twice the effort, from another seed, found a lower form, by over 0.05 eV a cell, in 3 of 35 of the dopants' depths that keep their phase. The largest gain was 1.05 eV a cell, or 70% of their mean solution energy."], "members": [{"member": "monoclinic (P2₁/c), (-111)", "r²SCAN+rVV10": -2.507, "r²SCAN": -2.445, "PBEsol": -2.259, "LDA": -2.529, "one-shot HSE06": -2.39}, {"member": "monoclinic (P2₁/c), (001)", "note": "Its record lists doubts.", "r²SCAN+rVV10": -3.016, "r²SCAN": -2.927, "PBEsol": -2.709, "LDA": -3.003, "one-shot HSE06": -2.844}, {"member": "polar orthorhombic (Pca2₁), (001), with 2 × (OH⁻ added on the polarisation's positive face and H⁺ added on its negative one)", "note": "Its record lists doubts. With the dopants in the middle, the bonds of a face's layer change by 0.59 Å, though the film passes our mark, so the values that count from it include that rearrangement. Its top is the polarisation's negative face.", "r²SCAN+rVV10": -2.985, "r²SCAN": -2.889, "PBEsol": -2.651, "LDA": -2.969, "one-shot HSE06": -2.773}, {"member": "polar orthorhombic (Pca2₁), (100)", "note": "Its record lists doubts.", "r²SCAN+rVV10": -2.73, "r²SCAN": -2.641, "PBEsol": -2.433, "LDA": -2.722, "one-shot HSE06": -2.548}, {"member": "tetragonal (P4₂/nmc), (101)", "note": "Its record lists doubts. With the dopants in the middle, the bonds of a face's layer change by 0.37 Å, though the film passes our mark, so the values that count from it include that rearrangement.", "r²SCAN+rVV10": -2.952, "r²SCAN": -2.912, "PBEsol": -2.75, "LDA": -3.031, "one-shot HSE06": -2.865}], "agreement": {"margin": 0.03, "all methods": {"on_each_member's_sign": {"agree": 5, "disagree": 0}, "on_each_pair's_order": {"agree": 8, "disagree": 2}}, "r²SCAN against r²SCAN+rVV10": {"on_each_member's_sign": {"agree": 5, "disagree": 0}, "on_each_pair's_order": {"agree": 8, "disagree": 0, "too_close_to_tell": 2}, "mean_difference": 0.0752, "mean_absolute_difference_as_percent_of_the_mean_size": 2.6, "mean_absolute_difference_in_changes_between_members_as_percent_of_their_mean_size": 10.9}, "PBEsol against r²SCAN+rVV10": {"on_each_member's_sign": {"agree": 5, "disagree": 0}, "on_each_pair's_order": {"agree": 8, "disagree": 2}, "mean_difference": 0.278, "mean_absolute_difference_as_percent_of_the_mean_size": 9.8, "mean_absolute_difference_in_changes_between_members_as_percent_of_their_mean_size": 25.4}, "LDA against r²SCAN+rVV10": {"on_each_member's_sign": {"agree": 5, "disagree": 0}, "on_each_pair's_order": {"agree": 8, "disagree": 1, "too_close_to_tell": 1}, "mean_difference": -0.0128, "mean_absolute_difference_as_percent_of_the_mean_size": 1.0, "mean_absolute_difference_in_changes_between_members_as_percent_of_their_mean_size": 17.7}, "one-shot HSE06 against r²SCAN+rVV10": {"on_each_member's_sign": {"agree": 5, "disagree": 0}, "on_each_pair's_order": {"agree": 8, "disagree": 1, "too_close_to_tell": 1}, "mean_difference": 0.154, "mean_absolute_difference_as_percent_of_the_mean_size": 5.4, "mean_absolute_difference_in_changes_between_members_as_percent_of_their_mean_size": 24.7}}}, {"quantity": "the change in the top's vacuum level over the bottom's, with the dopants in the top layer, in eV", "methods_and_checks": [{"for": ["monoclinic (P2₁/c), (-111)", "monoclinic (P2₁/c), (001)", "polar orthorhombic (Pca2₁), (100)", "tetragonal (P4₂/nmc), (101)"], "about": "Single points, in VASP unless another code is named, on r²SCAN+rVV10 structures that the learned potential PET-MAD searched, at 0 K with static nuclei. One-shot HSE06 is HSE06's energy and levels on r²SCAN+rVV10's orbitals, without self-consistency. Each member is in the lowest form that was found to keep its phase and its dopants' depth, and their sites in those needn't be alike. It hasn't been checked against measurements. A search with twice the effort, from another seed, found a lower form, by over 0.05 eV a cell, in 3 of 35 of the dopants' depths that keep their phase. The largest gain was 1.05 eV a cell, or 70% of their mean solution energy. A doped film often has several nearly tied forms, and which is lowest can change the vacuum's step by 1 eV, or as much as its whole size."}, {"for": ["polar orthorhombic (Pca2₁), (001), with 2 × (OH⁻ added on the polarisation's positive face and H⁺ added on its negative one)"], "about": "Single points, in VASP unless another code is named, on r²SCAN+rVV10 structures that the learned potential PET-MAD searched, at 0 K with static nuclei. One-shot HSE06 is HSE06's energy and levels on r²SCAN+rVV10's orbitals, without self-consistency. Each member is in the lowest form that was found to keep its phase and its dopants' depth, and their sites in those needn't be alike. It hasn't been checked against measurements. A search with twice the effort, from another seed, found a lower form, by over 0.05 eV a cell, in 3 of 35 of the dopants' depths that keep their phase. The largest gain was 1.05 eV a cell, or 70% of their mean solution energy. With hydrogen on the faces, the levels depend on which of several nearly tied arrangements is lowest. In 33 of our first 94 watered films with several forms, those within 0.1 eV of each other differed by over 0.5 eV in the vacuum's step, and by up to 1.9 eV, or 30% of an ionisation energy. A doped film often has several nearly tied forms, and which is lowest can change the vacuum's step by 1 eV, or as much as its whole size."}], "members": [{"member": "monoclinic (P2₁/c), (-111)", "r²SCAN+rVV10": -0.99, "r²SCAN": -0.99, "PBEsol": -0.95, "LDA": -0.95}, {"member": "monoclinic (P2₁/c), (001)", "note": "Its record lists doubts. ", "PBEsol": -1.0, "LDA": -1.0}, {"member": "polar orthorhombic (Pca2₁), (001), with 2 × (OH⁻ added on the polarisation's positive face and H⁺ added on its negative one)", "note": "Its record lists doubts. With the dopants in the middle, the bonds of a face's layer change by 0.59 Å, though the film passes our mark, so the values that count from it include that rearrangement. Its top is the polarisation's negative face.", "r²SCAN+rVV10": -0.23, "r²SCAN": -0.23, "PBEsol": -0.2, "LDA": -0.21}, {"member": "polar orthorhombic (Pca2₁), (100)", "note": "Its record lists doubts.", "r²SCAN+rVV10": -1.02, "r²SCAN": -1.02, "PBEsol": -0.98, "LDA": -0.98}, {"member": "tetragonal (P4₂/nmc), (101)", "note": "Its record lists doubts. With the dopants in the middle, the bonds of a face's layer change by 0.37 Å, though the film passes our mark, so the values that count from it include that rearrangement.", "r²SCAN+rVV10": -0.5, "r²SCAN": -0.49, "PBEsol": -0.48, "LDA": -0.49}]}]}